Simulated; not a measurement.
{"formula": "Mn2RhSe4", "space_group": "C2/m", "property": "magnetic moments under pressure", "method": {"name": "r²SCAN, from cells of slightly less and more volume with the shape and atoms relaxed, at 0 K", "program": "dft", "known_error": "In our tests of r²SCAN on three strongly magnetic metals, the net moment's fall with pressure was within 12% of the measured one in two of them, but three times too small in YFe₂, and in 29 crystals whose d ln m/d ln V was 1 or more, another meta-GGA found no magnetic order in half, and typically differed by a factor of two in the rest."}, "notes": ["The remaining notes are on the crystal's structure and ground state.", "Without a U, r²SCAN can turn an insulating sulfide or selenide with moments into a metal, as r²SCAN did GaV₄S₈ in our tests, though most such metals had no gap in HSE06 either.", "r²SCAN can give a metal moments that are too large, or that the real one lacks, and can choose the wrong order."], "values": {"log_moment_slope_with_log_volume": 0.46, "hydrostatic_bulk_modulus_GPa": 74.7}, "structure": {"cell": {"a": 12.605, "b": 3.763, "c": 6.393, "beta": 116.24}, "sites": [["Mn", "4i", 0.2658, 0, 0.3005], ["Rh", "2a", 0, 0, 0], ["Se", "4i", 0.1092, 0, 0.4381], ["Se", "4i", 0.367, 0, 0.0178]], "relaxed_in": "r²SCAN", "starting_structure": "a calculated one from the Alexandria database"}, "ground_state": {"method": "r²SCAN", "program": "dft", "energy_above_hull_meV_per_atom": 76, "magnetic_order": "antiferromagnetic"}, "notes_on_the_results": {"notes": ["With 2% less and more volume (steps of 0.02 in ln V), and the shape and atoms relaxed, in the same magnetic order, the pressure changes by +1.56 and −1.43 GPa, which is a bulk modulus of 74.7 GPa. Each 1% of volume changes a by 0.26%, b by 0.36% and c by 0.40%, and the angles too.", "The integral of the spin density's size, which is 1.28 μB per atom, changes by −0.95% when squeezed and by +0.90% when stretched, so d ln m/d ln V is 0.46."]}, "run_times": {"this_property": ["r²SCAN relaxation in a fixed cell, 7 runs (14 atoms, 432 k-points, spin-polarised): from 62 s (3 steps) to 1.8 min (4 steps) on 16 vCPUs (AMD EPYC), summing to 9.4 min."]}}